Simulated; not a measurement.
{"formula": "LaZrF7", "space_group": "P2_1", "property": "Raman spectrum", "method": {"name": "harmonic modes at Γ, from force constants, Born charges and Raman tensors by perturbation theory in r²SCAN, with Placzek's formula for a powder's areas at 532 nm and 300 K, off resonance", "program": "The DFT code, with our own scripts for the modes, their symmetries and their areas", "known_error": "In our tests on 40 insulators, half of 110 measured Raman lines were met within 1.4%, and nine in ten within 7%; the line of largest area was the one that is measured strongest in 8 of 10 crystals (whose spectra we took from memory), and no efficiency was set against a measured one."}, "notes": ["Strongest means of largest area. Widths aren't calculated, and a narrow line may stand taller.", "Only a few kinds of bond are examined in naming a mode's motion, so it may also stretch others.", "Polar modes are given at their transverse frequencies, with only the Raman area that is scattered within about 15 cm⁻¹ of those. Their longitudinal and oblique waves scatter at other frequencies, and are left out of the lines, the total and the shares.", "Stability away from Γ wasn't calculated.", "The remaining notes are on the crystal's structure and ground state.", "The gap of a halide in r²SCAN is typically 25 to 35% too narrow, by our tests."], "structure": {"cell": {"a": 6.36, "b": 5.91, "c": 8.548, "beta": 102.51}, "sites": [["La", "2a", 0.1581, 0, 0.1877], ["Zr", "2a", 0.3103, 0.0101, 0.7234], ["F", "2a", 0.0711, 0.7832, 0.7127], ["F", "2a", 0.0617, 0.6778, 0.0288], ["F", "2a", 0.1028, 0.2722, 0.7074], ["F", "2a", 0.2636, 1.0009, 0.4834], ["F", "2a", 0.3536, 0.019, 0.9637], ["F", "2a", 0.4579, 0.7449, 0.2696], ["F", "2a", 0.4552, 0.2734, 0.2564]], "relaxed_in": "r²SCAN", "starting_structure": "a calculated one from the Materials Project"}, "values": {"lines_allowed_by_symmetry": 51, "strongest_line_cm-1": 620, "strongest_line_percent_of_area": 27, "strongest_line_efficiency_1e-9_per_cm_per_sr": 16, "total_efficiency_1e-9_per_cm_per_sr": 62, "lines": [{"frequency_cm-1": 33, "symmetry": "A", "area_percent_of_strongest": null, "kinetic_energy_and_motion": "F 97%; turns ZrF₆ groups"}, {"frequency_cm-1": 37, "symmetry": "B", "area_percent_of_strongest": null, "kinetic_energy_and_motion": "F 97%; turns ZrF₆ groups"}, {"frequency_cm-1": 55, "symmetry": "A", "area_percent_of_strongest": 5, "kinetic_energy_and_motion": "F 38%, La 33%, Zr 28%"}, {"frequency_cm-1": 64, "symmetry": "B", "area_percent_of_strongest": "<1", "kinetic_energy_and_motion": "F 61%, Zr 26%"}, {"frequency_cm-1": 69, "symmetry": "A", "area_percent_of_strongest": 17, "kinetic_energy_and_motion": "F 73%, La 23%"}, {"frequency_cm-1": 70, "symmetry": "B", "area_percent_of_strongest": "<1", "kinetic_energy_and_motion": "F 93%; turns ZrF₆ groups"}, {"frequency_cm-1": 96, "symmetry": "A", "area_percent_of_strongest": 5, "kinetic_energy_and_motion": "F 69%, La 18%"}, {"frequency_cm-1": 100, "symmetry": "A", "area_percent_of_strongest": 3, "kinetic_energy_and_motion": "F 87%"}, {"frequency_cm-1": 118, "symmetry": "A", "area_percent_of_strongest": 2, "kinetic_energy_and_motion": "F 67%, La 20%"}, {"frequency_cm-1": 119, "symmetry": "B", "area_percent_of_strongest": 3, "kinetic_energy_and_motion": "F 83%"}, {"frequency_cm-1": 124, "symmetry": "B", "area_percent_of_strongest": 2, "kinetic_energy_and_motion": "F 65%, La 31%"}, {"frequency_cm-1": 126, "symmetry": "A", "area_percent_of_strongest": 4, "kinetic_energy_and_motion": "F 98%; bends ZrF₆ groups"}, {"frequency_cm-1": 130, "symmetry": "B", "area_percent_of_strongest": "<1", "kinetic_energy_and_motion": "F 90%; bends ZrF₆ groups"}, {"frequency_cm-1": 133, "symmetry": "A", "area_percent_of_strongest": 5, "kinetic_energy_and_motion": "F 89%; turns ZrF₆ groups"}, {"frequency_cm-1": 139, "symmetry": "A", "area_percent_of_strongest": 8, "kinetic_energy_and_motion": "F 72%, La 20%"}, {"frequency_cm-1": 140, "symmetry": "A", "area_percent_of_strongest": 3, "kinetic_energy_and_motion": "F 63%, La 31%"}, {"frequency_cm-1": 145, "symmetry": "B", "area_percent_of_strongest": 1, "kinetic_energy_and_motion": "F 70%, La 20%"}, {"frequency_cm-1": 147, "symmetry": "B", "area_percent_of_strongest": "<1", "kinetic_energy_and_motion": "F 90%"}, {"frequency_cm-1": 151, "symmetry": "B", "area_percent_of_strongest": 1, "kinetic_energy_and_motion": "F 80%; bends ZrF₆ groups"}, {"frequency_cm-1": 156, "symmetry": "B", "area_percent_of_strongest": 2, "kinetic_energy_and_motion": "F 58%, La 40%"}, {"frequency_cm-1": 160, "symmetry": "A", "area_percent_of_strongest": 6, "kinetic_energy_and_motion": "F 76%, Zr 19%; bends ZrF₆ groups"}, {"frequency_cm-1": 168, "symmetry": "A", "area_percent_of_strongest": 7, "kinetic_energy_and_motion": "F 91%; bends ZrF₆ groups"}, {"frequency_cm-1": 175, "symmetry": "B", "area_percent_of_strongest": 3, "kinetic_energy_and_motion": "F 82%, La 17%; bends ZrF₆ groups"}, {"frequency_cm-1": 182, "symmetry": "A", "area_percent_of_strongest": 12, "kinetic_energy_and_motion": "F 74%, La 26%"}, {"frequency_cm-1": 193, "symmetry": "B", "area_percent_of_strongest": 8, "kinetic_energy_and_motion": "F 90%"}, {"frequency_cm-1": 213, "symmetry": "A", "area_percent_of_strongest": 14, "kinetic_energy_and_motion": "F 83%; bends ZrF₆ groups"}, {"frequency_cm-1": 219, "symmetry": "B", "area_percent_of_strongest": 2, "kinetic_energy_and_motion": "F 70%, Zr 26%; bends ZrF₆ groups"}, {"frequency_cm-1": 223, "symmetry": "A", "area_percent_of_strongest": 4, "kinetic_energy_and_motion": "F 74%, Zr 22%; bends ZrF₆ groups"}, {"frequency_cm-1": 231, "symmetry": "B", "area_percent_of_strongest": 12, "kinetic_energy_and_motion": "F 73%; bends ZrF₆ groups"}, {"frequency_cm-1": 235, "symmetry": "B", "area_percent_of_strongest": 2, "kinetic_energy_and_motion": "F 62%, Zr 24%; bends ZrF₆ groups"}, {"frequency_cm-1": 238, "symmetry": "A", "area_percent_of_strongest": 8, "kinetic_energy_and_motion": "F 79%; bends ZrF₆ groups"}, {"frequency_cm-1": 244, "symmetry": "B", "area_percent_of_strongest": "<1", "kinetic_energy_and_motion": "F 77%; bends ZrF₆ groups"}, {"frequency_cm-1": 254, "symmetry": "A", "area_percent_of_strongest": 20, "kinetic_energy_and_motion": "F 64%, Zr 18%, La 17%; bends ZrF₆ groups"}, {"frequency_cm-1": 255, "symmetry": "B", "area_percent_of_strongest": 20, "kinetic_energy_and_motion": "F 75%; bends ZrF₆ groups"}, {"frequency_cm-1": 256, "symmetry": "A", "area_percent_of_strongest": 22, "kinetic_energy_and_motion": "F 95%; bends ZrF₆ groups"}, {"frequency_cm-1": 266, "symmetry": "B", "area_percent_of_strongest": 1, "kinetic_energy_and_motion": "F 94%; bends ZrF₆ groups"}, {"frequency_cm-1": 278, "symmetry": "A", "area_percent_of_strongest": 2, "kinetic_energy_and_motion": "F 65%, La 22%; bends ZrF₆ groups"}, {"frequency_cm-1": 341, "symmetry": "A", "area_percent_of_strongest": 6, "kinetic_energy_and_motion": "F 95%; stretches La–F"}, {"frequency_cm-1": 391, "symmetry": "B", "area_percent_of_strongest": "<1", "kinetic_energy_and_motion": "F 96%; stretches La–F"}, {"frequency_cm-1": 452, "symmetry": "A", "area_percent_of_strongest": 11, "kinetic_energy_and_motion": "F 93%; stretches Zr–F antisymmetrically"}, {"frequency_cm-1": 458, "symmetry": "A", "area_percent_of_strongest": 4, "kinetic_energy_and_motion": "F 83%, Zr 17%; stretches Zr–F antisymmetrically"}, {"frequency_cm-1": 458, "symmetry": "B", "area_percent_of_strongest": 5, "kinetic_energy_and_motion": "F 75%, Zr 25%; stretches Zr–F antisymmetrically"}, {"frequency_cm-1": 460, "symmetry": "B", "area_percent_of_strongest": 21, "kinetic_energy_and_motion": "F 99%; stretches Zr–F antisymmetrically"}, {"frequency_cm-1": 463, "symmetry": "A", "area_percent_of_strongest": 6, "kinetic_energy_and_motion": "F 98%; stretches Zr–F antisymmetrically"}, {"frequency_cm-1": 469, "symmetry": "B", "area_percent_of_strongest": 2, "kinetic_energy_and_motion": "F 75%, Zr 25%; stretches Zr–F antisymmetrically"}, {"frequency_cm-1": 475, "symmetry": "A", "area_percent_of_strongest": 7, "kinetic_energy_and_motion": "F 73%, Zr 27%; stretches Zr–F antisymmetrically"}, {"frequency_cm-1": 478, "symmetry": "B", "area_percent_of_strongest": 2, "kinetic_energy_and_motion": "F 73%, Zr 26%; stretches Zr–F antisymmetrically"}, {"frequency_cm-1": 492, "symmetry": "A", "area_percent_of_strongest": 3, "kinetic_energy_and_motion": "F 68%, Zr 31%; stretches Zr–F antisymmetrically"}, {"frequency_cm-1": 562, "symmetry": "B", "area_percent_of_strongest": "<1", "kinetic_energy_and_motion": "F 99%; stretches Zr–F antisymmetrically"}, {"frequency_cm-1": 605, "symmetry": "B", "area_percent_of_strongest": 1, "kinetic_energy_and_motion": "F 100%; stretches Zr–F symmetrically"}, {"frequency_cm-1": 620, "symmetry": "A", "area_percent_of_strongest": 100, "kinetic_energy_and_motion": "F 100%; stretches Zr–F symmetrically"}], "optical_modes_by_where_symmetry_allows_them": {"Raman and infrared": "26A + 25B"}, "mean_electronic_permittivity": 2.21}, "ground_state": {"method": "r²SCAN", "program": "dft", "energy_above_hull_meV_per_atom": 33, "magnetic_order": "none"}, "notes_on_the_results": {"notes": ["Its lines under 50 cm⁻¹ aren't counted among the strongest, in the shares or in the efficiencies. They lie close to the laser's own line, and their areas go nearly as the inverse square of an unsure frequency. As calculated, and in percent of the strongest line above 50 cm⁻¹, those areas are under 1 at 33 and under 1 at 37 cm⁻¹.", "In the vibration at 620 cm⁻¹, with the largest move of an atom taken as 0.1 Å, the first-order changes of length include +0.08 to +0.10 Å for Zr–F (2.01 to 2.02 Å long) and −0.10 to 0.00 Å for La–F (2.32 to 2.50 Å long, and changing most at 2.41).", "For the three strongest lines above 50 cm⁻¹, the sites with at least 15% of the kinetic energy are: F6 (21%), F4 (19%), F3 (15%), F1 (15%) and F7 (15%) in the A line at 620 cm⁻¹; F5 (38%) and F3 (28%) in the A line at 256 cm⁻¹; F3 (40%), F6 (26%), F1 (16%) and F7 (16%) in the B line at 460 cm⁻¹. An element's sites are numbered in the structure's order."]}, "run_times": {"this_property": ["r²SCAN DFPT Γ-point phonons, permittivity and Born charges with their ground state (18 atoms, 36 k-points, further k-points of its own for the field's response): 41 s on 16 vCPUs (AMD EPYC).", "r²SCAN DFPT Raman tensors and χ⁽²⁾ with their ground state (18 atoms, 18 k-points, further k-points of its own for the field's response): 34 s on 16 vCPUs (AMD EPYC).", "Together these used 20 vCPU-minutes."]}}